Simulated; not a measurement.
{"formula": "Tl2Hg3F8", "space_group": "C2/m", "property": "relaxed structure and formation energy", "method": {"name": "r²SCAN", "program": "our DFT code", "known_error": "On oxides and halides in our tests, it missed measured formation enthalpies by 0.07 eV per atom and volumes by 1% on average. Its competing phases and elements may have used any of our builds. Put on one zero, their energies agreed within 0.13 meV per atom in nine of ten, but about one magnetic run in fifty ended in another state."}, "notes": ["The values with spin–orbit coupling rest on a further run, with no atom moved. All the others leave it out. In our tests on six compounds, our DFT code and VASP differed by 0.01 eV per atom on average in the coupling's effect on the formation energy.", "The hull is built from a list of measured and predicted phases of these elements, in the same method. Most of those were relaxed by a learned potential and then loosely by DFT, which in a few left the potential's cell as it was.", "Without spin–orbit coupling, which lowers free atoms of Tl, Pb, Bi and Po, the cohesive energy is too high.", "A label such as Hg1 counts that element's sites, in the structure's order.", "The formation energy is relative to hcp Tl, solid Hg and F₂ molecules.", "Our list of phases has no other structure of this formula, so none was compared.", "Without spin–orbit coupling, the gap in r²SCAN of a halide of Tl or Pb is typically about 10% too narrow."], "structure": {"cell": {"a": 12.687, "b": 7.228, "c": 6.109, "beta": 111.59}, "sites": [["Tl", "4i", 0.2853, 0, 0.8404], ["Hg", "2a", 0, 0, 0], ["Hg", "4h", 0, 0.257, 0.5], ["F", "4i", 0.0965, 0, 0.4192], ["F", "4i", 0.3959, 0, 0.5488], ["F", "8j", 0.1049, 0.2132, 0.894]], "relaxed_in": "r²SCAN", "before_relaxation": {"source": "a calculated one from the Alexandria database", "space_group": "C2/m", "cell": {"a": 12.475, "b": 7.411, "c": 6.08, "beta": 104.75}, "sites": [["Tl", "4i", 0.2865, 0, 0.8636], ["Hg", "2a", 0, 0, 0], ["Hg", "4h", 0, 0.2557, 0.5], ["F", "4i", 0.0962, 0, 0.4004], ["F", "4i", 0.3933, 0, 0.5537], ["F", "8j", 0.1033, 0.2219, 0.8796]]}}, "values": {"formation_energy_eV_per_atom": -1.667, "energy_above_hull_meV_per_atom": 55, "cohesive_energy_eV_per_atom": 2.64, "band_gap_eV": 2.13, "gap_is_direct": false, "least_direct_gap_eV": 2.22, "density_g_per_cm3": 7.41, "volume_Å3_per_atom": 20.03, "magnetic_order": "none", "formation_energy_with_spin_orbit_eV_per_atom": -1.623, "band_gap_with_spin_orbit_eV": 2.09, "least_direct_gap_with_spin_orbit_eV": 2.19, "dimensions_of_bonding": 3, "is_polar": false, "nearest_neighbours_Å": {"Hg–F": 2.28, "Tl–F": 2.64}, "neighbours": {"Tl": "6 F at 2.64 to 2.88 Å [distorted TlF₆ trigonal prism]", "Hg1": "6 F (4 at 2.28 and 2 at 2.40 Å) [HgF₆ octahedron, angles 80 to 100°]", "Hg2": "6 F (2 at 2.28, 2 at 2.30 and 2 at 2.37 Å) [HgF₆ octahedron, angles 77 to 102°]", "F1": "3 Hg (2 at 2.37 and 1 at 2.40 Å) and 1 Tl at 2.80 Å", "F2": "2 Hg at 2.28 Å (101° apart) and 1 Tl at 2.64 Å", "F3": "2 Hg at 2.28 and 2.30 Å (102° apart) and 2 Tl at 2.68 and 2.88 Å"}, "shortest_distances_of_other_pairs_Å": {"Hg–Hg": 3.51, "Tl–Hg": 3.92}, "lowest_mixture_of_other_formulas": [{"formula": "Tl3F5", "space_group": "Pnma", "share_of_atoms": 0.41, "formation_energy_eV_per_atom": -2.007, "structure_is_from": "Alexandria"}, {"formula": "HgF2", "space_group": "Fm-3m", "share_of_atoms": 0.385, "formation_energy_eV_per_atom": -1.614, "structure_is_from": "the Materials Project"}, {"formula": "HgF", "space_group": "I4/mmm", "share_of_atoms": 0.205, "formation_energy_eV_per_atom": -1.358, "structure_is_from": "the Materials Project"}], "energy_above_that_mixture_meV_per_atom": 55}, "notes_on_the_results": {"notes": ["DFT reaches this structure both by itself and after a learned potential has taken the relaxation's first steps. No distortion of lower symmetry was looked for, except any that an order of spins or orbitals brings, so the crystal may be unstable against one.", "Through its 6 F, Tl shares edges with 2 Tl and 3 Hg, and corners with 7 Hg. Through its 6 F, Hg1 shares edges with 2 Tl and 4 Hg, and corners with 6 Tl. Through its 6 F, Hg2 shares edges with 2 Tl and 4 Hg, and corners with 4 Tl.", "No moments survive from a start with parallel spins.", "The band gap is indirect, from a point near k = (0.41, 0, 0.28) to the zone-boundary point k = (1, 0, 0). The least direct gap lies at the zone-boundary point k = (1, 0, 0). Here k is in the reciprocal axes of the conventional cell."]}, "run_times": {"relaxation_and_ground_state": ["The learned potential PET-MAD, first guess at the structure, which DFT may not use (13 atoms): 14 s on 4 vCPUs (AMD EPYC).", "Our DFT code, r²SCAN single point, 3 runs (13 atoms): from 13 s (30 k-points) to 25 s (48 k-points, spin-polarised) on 4 vCPUs (Intel Xeon), summing to 61 s.", "Our DFT code, r²SCAN relaxation, 2 runs (13 atoms): 12 s (150 k-points, 2 steps) and 14 s (48 k-points, 7 steps) on 16 vCPUs (Intel Xeon).", "Our DFT code, r²SCAN relaxation, 2 runs (13 atoms, 5 steps): 20 s (24 k-points) and 24 s (30 k-points) on 4 vCPUs (Intel Xeon).", "Our DFT code, r²SCAN single point with band energies (13 atoms, 48 k-points, bands at 88 k-points): 14 s on 16 vCPUs (Intel Xeon).", "Our DFT code, r²SCAN single point with band energies (13 atoms, 48 k-points, bands at 15 k-points): 15 s on 4 vCPUs (Intel Xeon).", "Our DFT code, r²SCAN+SOC single point with band energies (13 atoms, 30 k-points, bands at 13 k-points): 13 s on 16 vCPUs (Intel Xeon).", "Together these used 23 vCPU-minutes."]}}